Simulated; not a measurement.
{"formula": "CrSn3(PO4)6", "space_group": "R3", "property": "orbital make-up of the electronic states", "method": {"name": "r²SCAN, with Löwdin's projections of the states", "program": "our DFT code", "known_error": "In our tests on 61 crystals, our DFT code and VASP agreed within 0.05 eV on a centre and 1 point on a share nine times in ten, but another choice of orbitals often changes a share by 10 to 60% of itself, and typically moves a centre by 0.1 eV, or by 0.3 for an early metal's d and 0.7 for a metal's p."}, "notes": ["Our DFT code projects the states on free atoms' orbitals, made orthogonal by Löwdin's method, and our own script averages over energy, so counts and shares are approximate.", "A shell's centre is the mean energy of the middle 80% of its filled states, over all its element's atoms, and its marks are the means around their 10% and 90% points. Its count includes its share of the bonds, so a formally empty shell has one too.", "What a shell has below the lowest energy that is counted, as in the 2s bands of N, O and F, is left out, so its count can be short.", "Energies are from the valence-band top, and states are counted down to −12 eV, or −17 for Sn 5s. A shell may have gaps between its marks, so its centre is a mean and needn't be a level. Weight in a distant band can pull a mark far out, and the centre too.", "The shares of the highest filled and the lowest empty state are means over any states that are degenerate with them. Those within 0.3 eV can differ, since a flatter band nearby can outweigh that state.", "The rest of the states lies in shells that aren't named, such as most elements' outer s, or in no orbital, as between the atoms. Most metals' empty p shells aren't projected on, so their neighbours' counts and shares take in part of that weight.", "These states are calculated without spin–orbit coupling, which would split Sn 5p."], "values": {"filled_shells": {"Cr 3d": {"electrons_per_atom": 4.0, "centre_eV": -4.27, "lower_mark_eV": -7.8, "upper_mark_eV": -1.3}, "Sn 5s": {"electrons_per_atom": 0.6, "centre_eV": -8.4, "lower_mark_eV": -9.8, "upper_mark_eV": -4.5}, "Sn 5p": {"electrons_per_atom": 0.9, "centre_eV": -5.69, "lower_mark_eV": -8.2, "upper_mark_eV": -2.3}, "P 3p": {"electrons_per_atom": 1.0, "centre_eV": -5.02, "lower_mark_eV": -7.1, "upper_mark_eV": -2.2}, "O 2p": {"electrons_per_atom": 5.0, "centre_eV": -2.76, "lower_mark_eV": -6.9, "upper_mark_eV": -0.4}}, "shares_within_0.3_eV_of_the_valence_band_top_percent": {"O 2p": 98, "the rest": 1}, "shares_within_0.3_eV_of_the_conduction_band_bottom_percent": {"Cr 3d": 53, "O 2p": 42, "P 3p": 1, "the rest": 4}, "shares_of_the_highest_filled_state_percent": {"O 2p": 99, "the rest": 1}, "shares_of_the_lowest_empty_state_percent": {"Cr 3d": 54, "O 2p": 41, "P 3p": 1, "the rest": 4}}, "structure": {"cell": {"a": 8.418, "c": 22.153}, "sites": [["Cr", "3a", 0, 0, -0.0013], ["Sn", "3a", 0, 0, 0.211], ["Sn", "3a", 0, 0, 0.5], ["Sn", "3a", 0, 0, 0.7169], ["P", "9b", 0.0029, 0.2835, 0.106], ["P", "9b", 0.0131, 0.7214, 0.6067], ["O", "9b", 0.0098, 0.8088, 0.6657], ["O", "9b", 0.0003, 0.179, 0.047], ["O", "9b", 0.0088, 0.8326, 0.9506], ["O", "9b", 0.0602, 0.84, 0.2629], ["O", "9b", 0.0841, 0.8565, 0.5542], ["O", "9b", 0.1526, 0.453, 0.4323], ["O", "9b", 0.1865, 0.446, 0.8244], ["O", "9b", 0.2012, 0.4357, 0.1155]], "relaxed_in": "r²SCAN", "starting_structure": "a calculated one from the Alexandria database"}, "ground_state": {"method": "r²SCAN", "program": "our DFT code", "energy_above_hull_meV_per_atom": 68, "magnetic_order": "none"}, "notes_on_the_results": {"notes": ["The remaining notes are on the crystal's structure and ground state.", "At its size, the gap in r²SCAN is typically 20 to 40% too narrow, by our tests, and can be under half the real one."]}, "run_times": {"this_property": ["Our DFT code, r²SCAN single point with density of states (34 atoms, 5×5×5 k-mesh, 8×8×8 k-mesh for the density of states): 1.9 min on 16 vCPUs (AMD EPYC)."]}}